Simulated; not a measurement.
{"formula": "In2SnTe", "space_group": "I-42d", "property": "spin–orbit splittings at the band edges", "method": {"name": "r²SCAN with spin–orbit coupling", "program": "dft", "known_error": "In our tests on 11 semiconductors with no atom heavier than tellurium, r²SCAN's split-off energies were typically 5% under the measured ones (in Carrier and Wei, arXiv:cond-mat/0403409), while its gaps are usually too narrow, and its spin splittings have had only one test against measurement (Sakano et al., arXiv:1205.3005)."}, "notes": ["The bands, and so the gap, were made self-consistent with spin–orbit coupling, with no atom moved.", "The remaining notes are on the crystal's structure and ground state.", "With spin–orbit coupling a gap in r²SCAN+rVV10 is usually too narrow, so it needn't be nearer the real one than the gap without."], "caution": "The crystal's structure or ground state is in some doubt; see the notes after the results.", "values": {"r²SCAN_gap_without_the_coupling_eV": 0.13, "r²SCAN_gap_with_the_coupling_eV": 0.0}, "structure": {"cell": {"a": 6.566, "c": 13.314}, "sites": [["In", "8d", 0.2298, 0.25, 0.125], ["Sn", "4a", 0, 0, 0], ["Te", "4b", 0, 0, 0.5]], "relaxed_in": "r²SCAN+rVV10", "starting_structure": "a calculated one from the Alexandria database"}, "ground_state": {"method": "r²SCAN+rVV10", "program": "dft", "energy_above_hull_meV_per_atom": 21, "magnetic_order": "none"}, "notes_on_the_results": {"notes": ["With the coupling any gap is under 0.05 eV in this functional, so there are no band edges to tell of.", "HSE06 with the coupling keeps a gap, of 0.14 eV.", "The remaining notes are on the crystal's structure and ground state.", "In r²SCAN+rVV10, a gap as narrow as this crystal's is often half the real one, or less."]}, "run_times": {"this_property": ["r²SCAN single point, 2 runs (8 atoms): 5 s (32 k-points) and 10 s (147 k-points) on 4 vCPUs (AMD EPYC).", "r²SCAN single point with band energies, 3 runs (8 atoms, 75 k-points): from 6 s (bands at 3 k-points) to 30 s (bands at 61 k-points) on 4 vCPUs, summing to 49 s.", "r²SCAN+SOC single point with band energies (8 atoms, 75 k-points, with a search for the band edges): 88 s on 16 vCPUs (AMD EPYC).", "Together these used 28 vCPU-minutes."]}}